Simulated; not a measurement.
{"formula": "PdGa2", "space_group": "Cmce", "property": "orbital make-up of the electronic states", "method": {"name": "r²SCAN, with Löwdin's projections of the states", "program": "our DFT code", "known_error": "In our tests on 61 crystals, our DFT code and VASP agreed within 0.05 eV on a centre and 1 point on a share nine times in ten, but another choice of orbitals often changes a share by 10 to 60% of itself, and typically moves a centre by 0.1 eV, or by 0.3 for an early metal's d and 0.7 for a metal's p."}, "notes": ["Our DFT code projects the states on free atoms' orbitals, made orthogonal by Löwdin's method, and our own script averages over energy, so counts and shares are approximate.", "A shell's centre is the mean energy of the middle 80% of its filled states, over all its element's atoms, and its marks are the means around their 10% and 90% points. Its count includes its share of the bonds, so a formally empty shell has one too.", "Energies are from the Fermi level, and states are counted down to −12 eV, or −17 for Ga 4s and Ga 4p. A shell may have gaps between its marks, so its centre is a mean and needn't be a level. Weight in a distant band can pull a mark far out, and the centre too.", "Densities of states are of both spins, and are converged to about 5%, except beside narrow peaks and in dips. Those at the Fermi level are averaged over about 0.1 eV, so beside a steep edge they take in its tail.", "The rest of the states lies in shells that aren't named, such as most elements' outer s, or in no orbital, as between the atoms. Most metals' empty p shells aren't projected on, so their neighbours' counts and shares take in part of that weight."], "values": {"filled_shells": {"Pd 4d": {"electrons_per_atom": 9.2, "centre_eV": -3.88, "lower_mark_eV": -5.7, "upper_mark_eV": -2.3}, "Ga 4s": {"electrons_per_atom": 1.1, "centre_eV": -6.35, "lower_mark_eV": -9.4, "upper_mark_eV": -1.4}, "Ga 4p": {"electrons_per_atom": 1.9, "centre_eV": -3.68, "lower_mark_eV": -8.2, "upper_mark_eV": -0.6}}, "states_at_the_fermi_level_per_eV_per_atom": 0.31, "mean_states_per_eV_per_atom_in_ranges_from_the_fermi_level": {"−1.5 to 0 eV": 0.38, "−0.3 to 0 eV": 0.33, "0 to 0.3 eV": 0.31, "0 to 1.5 eV": 0.29}, "shares_at_the_fermi_level_percent": {"Ga 4p": 63, "Pd 4d": 18, "Ga 4s": 15, "the rest": 4}, "states_at_the_fermi_level_per_eV_per_atom_of_its_element": {"Pd 4d": 0.16, "Ga 4s": 0.067, "Ga 4p": 0.29}}, "structure": {"cell": {"a": 12.195, "b": 5.744, "c": 5.748}, "sites": [["Pd", "8d", 0.1191, 0, 0], ["Ga", "8e", 0.25, 0.2472, 0.25], ["Ga", "8f", 0, 0.1646, 0.3357]], "relaxed_in": "r²SCAN", "starting_structure": "a calculated one from the Alexandria database"}, "ground_state": {"method": "r²SCAN", "program": "our DFT code", "energy_above_hull_meV_per_atom": 36, "magnetic_order": "none"}, "notes_on_the_results": {"notes": ["Within 1.5 eV of the Fermi level the density of states, per eV and atom and averaged over about 0.1 eV, is highest (0.43) at the lower end of that range. Within 1.5 eV of the Fermi level it is lowest (0.25) at the upper end of that range.", "The remaining notes are on the crystal's structure and ground state.", "Another structure of this formula, one built by analogy with a form of PtGa₂, in space group Fm-3m, lies 16 meV per atom below the crystal."]}, "run_times": {"this_property": ["Our DFT code, r²SCAN single point with density of states (12 atoms, 294 k-points, 2,028-point k-mesh for the density of states): 43 s on 16 vCPUs (Intel Xeon)."]}}